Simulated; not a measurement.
{"formula": "Rb7Au5O2", "space_group": "Immm", "property": "large polarons", "method": {"name": "r²SCAN, by Fröhlich's model and Feynman's solution of it, from the band masses, the Born charges and the vibrations at Γ", "program": "dft", "known_error": "In our tests on six simple semiconductors and halides, the electrons' coupling lay within 20% of the value that follows from measurements in five (listed by Devreese, arXiv:cond-mat/0004497) and was half of it in CuCl (whose measured phonon we took from memory), and holes, edges of d or f bands and compounds of Pb, Bi or Po weren't tested."}, "notes": ["Spin–orbit coupling is left out. Where an edge is made of the levels of Au, other than s levels, it can change that carrier's mass severalfold, and the other values change with the mass.", "Masses are in electron masses, at the polar phonons' energy from each band edge, and α is the Fröhlich coupling. The model leaves out short-range forces, which can trap a carrier whatever its α.", "Here k is in the reciprocal vectors of the cell that is given.", "The remaining notes are on the crystal's structure and ground state.", "In an intermetallic compound, boride, carbide or silicide of a transition metal, the gap in r²SCAN can be too wide as well as too narrow.", "With spin–orbit coupling a gap in r²SCAN is usually too narrow, so it needn't be nearer the real one than the gap without."], "caution": "Some of these results are doubtful; see the notes after them.", "values": {"electron_frohlich_coupling": null, "electron_polaron_binding_meV": null, "electron_polaron_mass_m_e": null, "hole_frohlich_coupling": null, "hole_polaron_binding_meV": null, "hole_polaron_mass_m_e": null, "mean_longitudinal_polar_phonon_meV": null}, "structure": {"cell": {"a": 5.681, "b": 9.345, "c": 16.535}, "sites": [["Rb", "2a", 0, 0, 0], ["Rb", "4h", 0, 0.2108, 0.5], ["Rb", "8l", 0, 0.278, 0.1669], ["Au", "2d", 0.5, 0, 0.5], ["Au", "4i", 0, 0, 0.3079], ["Au", "4j", 0.5, 0, 0.1523], ["O", "4g", 0, 0.2849, 0]], "relaxed_in": "r²SCAN", "starting_structure": "a measured one from the Crystallography Open Database"}, "ground_state": {"method": "r²SCAN", "program": "dft", "energy_above_hull_meV_per_atom": 4, "magnetic_order": "none"}, "notes_on_the_results": {"notes": ["A polar vibration is so soft that the coupling depends on small errors in the forces. The lowest polar one lies at 16 cm⁻¹, and its kinetic energy is 88% Au and 12% Rb. Adding (2.5 meV)² to the square of each vibration's energy changes the coupling by more than our limit of 8%.", "ε∞ is 4.28 and ε₀ is 9.21, and 1/ε∞ − 1/ε₀, as a mean over directions, is 0.125. The longitudinal polar modes that screen most lie between 6 and 37 meV. One mean stands for them only roughly. Of all this, only ε∞ counts as a value.", "Electrons, at the zone-boundary point k = (0, 0, 1): the conductivity mass is 0.39, and α uses ⟨√m⟩² = 0.40. Summed over the polar modes, α is 2.87, and with a mean phonon of 12 meV the length √(ħ/2mω) is 27.8 Å. The polaron is bound by 36.5 meV, and its mass is 0.72. None of these numbers for the electrons counts as a value, since they rest on that soft vibration.", "Holes, at the zone-boundary point k = (0, 0.5, 0.5): the conductivity mass is 3.0, and α uses ⟨√m⟩² = 4.2. Summed over the polar modes, α is 9.01, and with a mean phonon of 13 meV the length √(ħ/2mω) is 8.5 Å. The polaron is bound by 144 meV, and its mass is 1700. With the band's anisotropy, the coupling is taken to add to the polaron's mass as α = 13.94 would in a round band. By direction and band, the masses run from about 1.4 to 74 or more, so one mass stands for them only roughly. The polaron's binding and mass are unsure, since so strongly coupled a carrier may well trap itself and hop, which a large polaron's model doesn't describe. None of these numbers for the holes counts as a value, since they rest on that soft vibration, and since in r²SCAN another valley at a point near k = (0, 0.5, 0), or a flat stretch of the band, lies within 0.05 eV of their edge, and the model leaves that out.", "The lowest vibration at Γ, at 14 cm⁻¹, is too near zero to tell whether the crystal would distort.", "With so narrow a calculated gap, ε∞ and a light band's mass can be far off, and the polarons' values with them."]}, "run_times": {"this_property": ["r²SCAN DFPT Γ-point phonons, permittivity and Born charges with their ground state (14 atoms, 48 k-points, further k-points of its own for the field's response): 1.8 min on 16 vCPUs (Intel Xeon).", "r²SCAN DFPT Γ-point phonons with their ground state (14 atoms, 243 k-points): 2.5 min on 16 vCPUs (Intel Xeon).", "r²SCAN single point with band energies, 2 runs (14 atoms, 48 k-points): 17 s (bands at 105 k-points) and 18 s (bands at 56 k-points) on 16 vCPUs (Intel Xeon).", "r²SCAN single point with band energies (14 atoms, 48 k-points, bands at 13 k-points): 24 s on 4 vCPUs (Intel Xeon).", "Together these used 80 vCPU-minutes."]}}